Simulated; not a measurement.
{"formula": "Tl3CdBr6", "space_group": "P2_1/c", "property": "orbital make-up of the electronic states", "method": {"name": "r²SCAN+rVV10, with Löwdin's projections of the states", "program": "our DFT code", "known_error": "In our tests on 61 crystals, our DFT code and VASP agreed within 0.05 eV on a centre and 1 point on a share nine times in ten, but another choice of orbitals often changes a share by 10 to 60% of itself, and typically moves a centre by 0.1 eV, or by 0.3 for an early metal's d and 0.7 for a metal's p."}, "notes": ["Our DFT code projects the states on free atoms' orbitals, made orthogonal by Löwdin's method, and our own script averages over energy, so counts and shares are approximate.", "A shell's centre is the mean energy of the middle 80% of its filled states, over all its element's atoms, and its marks are the means around their 10% and 90% points. Its count includes its share of the bonds, so a formally empty shell has one too.", "In our tests against measurement (in arXiv:1505.05245 and arXiv:2007.11150), r²SCAN put the d states of Zn and Cd 1.6 to 3.2 eV too high.", "Energies are from the Fermi level, and states are counted down to −17 eV. A shell may have gaps between its marks, so its centre is a mean and needn't be a level. Weight in a distant band can pull a mark far out, and the centre too.", "Densities of states are of both spins, and are converged to about 5%, except beside narrow peaks and in dips. Those at the Fermi level are averaged over about 0.1 eV, so beside a steep edge they take in its tail.", "The rest of the states lies in shells that aren't named, such as most elements' outer s, or in no orbital, as between the atoms. Most metals' empty p shells aren't projected on, so their neighbours' counts and shares take in part of that weight.", "These states are calculated without spin–orbit coupling, which would split Br 4p and Tl 6p."], "caution": "The crystal's structure or ground state is in some doubt; see the notes after the results.", "structure": {"cell": {"a": 7.173, "b": 8.124, "c": 13.021, "beta": 123.07}, "sites": [["Tl", "2a", 0, 0, 0], ["Tl", "4e", 0.2039, 0.0998, 0.7509], ["Cd", "2d", 0.5, 0, 0.5], ["Br", "4e", 0.1301, 0.1746, 0.4535], ["Br", "4e", 0.2893, 0.6969, 0.4518], ["Br", "4e", 0.3671, 0.0174, 0.259]], "relaxed_in": "r²SCAN+rVV10", "starting_structure": "a calculated one from the Alexandria database"}, "values": {"filled_shells": {"Tl 6s": {"electrons_per_atom": 1.8, "centre_eV": -4.16, "lower_mark_eV": -6.0, "upper_mark_eV": -0.8}, "Tl 6p": {"electrons_per_atom": 0.9, "centre_eV": null, "lower_mark_eV": null, "upper_mark_eV": -1.9}, "Cd 4d": {"electrons_per_atom": 10.0, "centre_eV": -8.24, "lower_mark_eV": -8.4, "upper_mark_eV": -8.1}, "Br 4p": {"electrons_per_atom": 5.4, "centre_eV": -2.34, "lower_mark_eV": -4.4, "upper_mark_eV": -1.3}}, "states_at_the_fermi_level_per_eV_per_atom": 0.36, "mean_states_per_eV_per_atom_in_ranges_from_the_fermi_level": {"−1.5 to 0 eV": 0.39, "−0.3 to 0 eV": 0.27, "0 to 0.3 eV": 0.33, "0 to 1.5 eV": 0.067}, "shares_at_the_fermi_level_percent": {"Br 4p": 59, "Tl 6s": 35, "Tl 6p": 1, "Cd 4d": 1, "the rest": 4}, "states_at_the_fermi_level_per_eV_per_atom_of_its_element": {"Tl 6s": 0.42, "Tl 6p": 0.017, "Cd 4d": 0.023, "Br 4p": 0.36}}, "ground_state": {"method": "r²SCAN+rVV10", "program": "our DFT code", "energy_above_hull_meV_per_atom": 59, "magnetic_order": "none"}, "notes_on_the_results": {"notes": ["Part of Tl 6p lies far down, among the s bands, which pull its lower mark down to −14.8 eV, and can pull its centre too, which comes out at −5.37 eV, so neither is given as a value.", "Within 1.5 eV of the Fermi level the density of states, per eV and atom and averaged over about 0.1 eV, is highest (1.31) at the lower end of that range. Within 1.5 eV of the Fermi level it is lowest (0.000) at the upper end of that range.", "The remaining notes are on the crystal's structure and ground state.", "In our runs, under 1% of the halogen-rich crystals that began from a measured structure were metals without moments. So the real crystal may distort, split its valences or take moments, and have a gap, though HSE06 seldom opened one in such a metal's own structure."]}, "run_times": {"this_property": ["Our DFT code, r²SCAN+rVV10 single point with density of states (20 atoms, 100 k-points, 432-point k-mesh for the density of states): 2.2 min on 16 vCPUs (Intel Xeon)."]}}